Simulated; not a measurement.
{"title": "Selective deposition: a molecule's loss from a full layer of EtSH [ethanethiol] on bare W(110), by heat", "notation": "A star marks what is bound to the surface. Where an atom or a bond is called the face's, it may be the layer's.", "scope": "Only a few sorts of loss were searched, and “the by-product” is whatever leaves the layer. The molecule's going back as it came isn't among them. What a scission leaves on the metal wasn't followed further. No other isomer of what leaves was searched.", "series": [{"series": "Selective deposition: a molecule's loss from a layer of EtSH [ethanethiol] on each surface, by heat", "what_changes": "the surface"}, {"series": "Selective deposition: a molecule's loss from a layer of each inhibitor on bare W(110), by heat", "what_changes": "the inhibitor"}], "method": {"slab": "The slab was cut from the bulk crystal, with 4 atomic layers. The lowest 2 are held at the bulk's places. Its pattern was then repeated in a wider cell. It carries a layer of C₂H₅S from EtSH, held by S–W bonds (EtSH → C₂H₅S* + ½ H₂), with 9 in the cell, or 6.1 per nm². Learned potentials proposed that packing, and it's full by our own criterion. For each sort of loss up to three molecules were tried, from the half that the potential finds better held (or the nearest pairs, for a disulfide), and the easiest is given. A weaker one may go sooner, and the last ones later. For this record DFT relaxed all but the 42 held atoms of the slab's 156 (W₈₄C₁₈H₄₅S₉), in a periodic cell of 12.94 by 12.94 Å at 118° (1.48 nm²) that is 27.5 Å high.", "dft": "Plane-wave PAW DFT, with a cutoff of 510 eV (around which the plane waves fade out), a 2×2 mesh of k-points shifted from Γ by 0.5 and 0.5 of a step, Gaussian smearing of 0.2 eV and a dipole correction. Each gas is one molecule in a box, at the same cutoff. Structures were converged on r²SCAN+rVV10's own forces, to 0.03 eV/Å unless a doubt says otherwise, by our optimiser, in which a learned potential only chooses the next point. Each energy is then a single point with a search for lower electronic states, magnetic ones included. The values in optB88-vdW, rev-vdW-DF2 and RPBE are such single points on r²SCAN+rVV10's structures, and not those methods' own minima or saddles. RPBE has no dispersion term, so can put a state that dispersion binds, as it does a large adsorbed molecule, far too high.", "search_for_reactions": "The sorts of reaction were chosen by rule, from the molecule's groups and the face's sites. Each was searched with the potential PET-MAD (PET-MAD-S 1.6, learned from r²SCAN without spin), with D3(BJ) added, from many conformers at a few sites of each kind, by climbing from half-made bonds and by driving them. DFT followed the likeliest paths of the likeliest sorts, going by their tops and by how firmly their products are held. A product is its own path's, where one was joined, and a lower one may lie at another site. A saddle has a negative curvature in DFT, and was followed down on both sides. No barrier was searched for between the layer and a path's own start. A lower path, or another reaction altogether, may exist.", "warnings": "The optimiser's points go through the program's interface for dynamics, which can warn of a trajectory's energy whenever the search jumps to an unrelated structure. A real change of electronic state at a given structure shows against its single point, and is then listed as a doubt.", "states": "All of these are r²SCAN+rVV10's, unless a key names another method. An atom's number is its place in the cell, and a bonded neighbour is any atom within about 1.3 times the sum of the covalent radii, which at a saddle can be a mere contact. Energies count from the surface before the step, with any arriving gas far away. An imaginary wavenumber is from DFT's curvature along a direction that the optimiser's model gave, so its size is a lower limit. The dipole is the whole cell's, and is positive where its positive end is on top. Lists of vibrations hold the other atoms still, and so can give a smaller imaginary one. Positions are those of the molecule and the atoms that hold it, with the vacuum along +z."}, "known_errors": ["This method's transition states missed our check against measurements: r²SCAN+rVV10 put 18 of 19, mostly of small molecules on silicon and metals, lower against the gas than experiments do, and was off by 0.38 eV on average (76% of their mean size, or 3.7 decades in a rate at 250 °C), and rev-vdW-DF2 by 0.30 eV (59%). A second check judged r²SCAN+rVV10's mean errors by pass marks that we fixed beforehand. Its measurements are mostly of small molecules, and its desorptions mostly of weakly bound ones, near 200 K. The 55 free-energy barriers to desorption from metals were 22% off, mostly too high, which passes, but is no better than guessing one value for all (rev-vdW-DF2 was 30% off, mostly too low, and misses). Without Au and Ag r²SCAN+rVV10's error is 32%, which would miss. The 31 on bare oxides and graphite were 18% off, which passes (rev-vdW-DF2 was 29% off, and misses). The 20 prefactors of desorption were 1.5 decades off, mostly too high, which only just passes, but is no better than guessing one value for all. The 16 free-energy barriers to a first reaction on metals were 26% off, mostly too low, which misses (rev-vdW-DF2 was 26% off, mostly too low, and misses). The 14 free-energy barriers to a layer's decomposition on metals were 51% off, mostly too high, which misses, and is no better than guessing one value for all (rev-vdW-DF2 was 50% off, and misses). The worst was four times too high, in a perfect layer that left its fragments no free site, and 3 more layers gave no value. The 10 chances that a precursor reacts at a collision were 4.2 decades off, too high in 8, which misses, and is no better than guessing one value for all (rev-vdW-DF2 was 4.0 decades off, too high in 8, and misses). About half of those references are our estimates from the dose that saturates a face, whereas the calculation is for its best site. The 12 chances that H₂ or CH₄ reacts at a collision with a metal were 1.6 decades off, too high in 12, which passes (rev-vdW-DF2 was 1.0 decades off, too high in 10, and passes). The 43 full layers' densities were 27% off, which misses. On metals the outcome was right for 42 of 43 molecules that react on heating, and 18 of 27 that leave whole, which misses. Another 5 of its slowest cases hadn't ended. No rate was checked for a precursor of Mo, Ru or Hf, on a native oxide, or for any precursor on a layer.", "Outside the rates, energies are electronic ones, extrapolated to no smearing, with no zero-point, thermal or entropy terms and no spin–orbit coupling. They hold for this slab and coverage, and the slab's size wasn't varied for this case.", "The layer is one small, perfect patch, and its neighbours' rearranging adds noise to every energy. A molecule beside a gap, a step or an earlier loss may go much sooner. One that has made further bonds to the face or to its neighbours, which this layer leaves out, may go much later.", "These are calculated steps on ideal slabs, and no forecast of whether or where a film grows, even where the methods agree. A rule that we built on such steps called 22 of 50 published cases of selective deposition rightly (44%), where always saying “no selectivity” gets 25."], "doubts": ["Some of these results are doubtful; see the notes after them."], "reactions": [{"sort": "S–C scission", "equation": "C₂H₅S* → C₂H₅* + S*", "reacting_bonds": {"where_the_path's_search_began": "with the C brought to a W atom bonded to one S and ten W, for the second molecule that was tried", "bonds_to_break": ["S95–C94"], "pairs_that_the_search_drew_together": ["C94–W72"]}, "outcome": "One saddle was found on the path.", "doubts": ["Some of these results are doubtful; see the notes after them."], "values": [{"quantity": "energy of the highest saddle, from the surface before it", "eV": {"r²SCAN+rVV10": 0.48, "optB88-vdW": 0.65, "rev-vdW-DF2": 0.55, "RPBE": 0.83}, "agreement": "The slab's 3 methods with dispersion agree on the sign, and span 0.17 eV, or 35% of r²SCAN+rVV10's value. RPBE, without dispersion, has the same sign as r²SCAN+rVV10."}, {"quantity": "reaction energy with all the products on the surface, from the surface before it", "eV": {"r²SCAN+rVV10": -0.42, "optB88-vdW": -0.22, "rev-vdW-DF2": -0.27, "RPBE": 0.14}, "agreement": "The slab's 3 methods with dispersion agree on the sign, and span 0.20 eV, or 48% of r²SCAN+rVV10's value. RPBE, without dispersion, has the opposite sign to r²SCAN+rVV10."}], "states": [{"state": "the path's start", "is": "a minimum", "energy_eV": 0.15, "lengths_Å": {"S95–C94": 1.89, "C94–W72": 3.4}, "other_bonds_since_the_reactants": "W69–S87 and W79–S119 formed, and W73–S127 and W78–S135 parted"}, {"state": "the saddle", "is": "a saddle", "energy_eV": 0.48, "lengths_Å": {"S95–C94": 2.2, "C94–W72": 2.62}, "imaginary_wavenumber_per_cm": 325, "bonded_neighbours_Å": {"W72": "S95 2.54, C94 2.62, 10 W at 2.74 to 3.19", "C94": "H99 1.09, H100 1.10, C93 1.50, S95 2.20, W72 2.62", "S95": "C94 2.20, W71 2.35, W67 2.41, W72 2.54, W66 3.01"}, "bader_charges_e": {"W72": 0.31, "C94": -0.21, "S95": -0.75}, "work_function_eV": 2.9, "dipole_e_Å": 1.77, "other_bonds_since_the_reactants": "W69–S87 and W79–S119 formed, and W73–S127 and W78–S135 parted"}, {"state": "the path's end", "is": "a minimum", "energy_eV": -0.42, "lengths_Å": {"S95–C94": 2.97, "C94–W72": 2.23}, "bonded_neighbours_Å": {"W72": "C94 2.23, 10 W at 2.73 to 3.27, S95 2.98", "C94": "H100 1.09, H99 1.10, C93 1.52, W72 2.23", "S95": "W71 2.36, W67 2.42, W66 2.46, W72 2.98"}, "bader_charges_e": {"W72": 0.48, "C94": -0.33, "S95": -0.9}, "work_function_eV": 3.0, "dipole_e_Å": 1.68, "other_bonds_since_the_reactants": "W66–S95, W69–S87 and W79–S119 formed, and W72–S95, W73–S127 and W78–S135 parted"}], "vibrations_at_its_top": {"method": "r²SCAN+rVV10, harmonic, with imaginary wavenumbers written as negative", "moving_atoms": "CH2SW", "zero_point_energy_less_the_reactants_eV": -0.06, "wavenumbers_per_cm": [3118, 2953, 1401, 1082, 990, 769, 642, 372, 313, 298, 243, 150, 139, 133, -287]}, "positions_Å": {"the saddle": "W66 5.41 -3.29 12.69; W67 5.16 -0.52 12.73; W71 7.96 -2.23 12.60; W72 7.73 0.53 12.76; C93 8.74 -0.13 16.27; C94 7.72 0.51 15.38; S95 6.79 -1.21 14.36; H99 6.76 0.69 15.86; H100 8.07 1.46 14.96", "the path's end": "W66 5.41 -3.31 12.72; W67 5.15 -0.47 12.72; W71 7.99 -2.19 12.59; W72 7.74 0.53 12.90; C93 8.81 -0.01 15.97; C94 7.82 0.77 15.11; S95 6.45 -1.75 14.32; H99 6.80 0.53 15.44; H100 7.95 1.83 15.32"}, "notes_on_the_results": {"doubts": ["By the path's start, W69–S87 and W79–S119 formed, and W78–S135 parted too. The energies include that."]}}, {"sort": "loss of an alkene", "equation": "C₂H₅S* → C₂H₄ + SH*", "reacting_bonds": {"where_the_product's_search_began": "with a hydrogen going to an S atom bonded to one C and three W, for the second molecule that was tried", "bonds_to_form": ["H98–S95"], "bonds_to_break": ["S95–C94", "C93–H98"]}, "outcome": "No path for this step was found, so the barrier is unknown. The search ended thus: “What stays took another site.” The product is the lowest that a separate search with the potential found, relaxed by DFT.", "values": [{"quantity": "reaction energy with the by-product in the gas, from the surface before it", "eV": {"r²SCAN+rVV10": 1.35, "optB88-vdW": 1.32, "rev-vdW-DF2": 1.26, "RPBE": 0.45}, "agreement": "The slab's 3 methods with dispersion agree on the sign, and span 0.09 eV, or 7% of r²SCAN+rVV10's value. RPBE, without dispersion, has the same sign as r²SCAN+rVV10."}], "states": [{"state": "the surface after the step", "is": "a minimum", "lengths_Å": {"H98–S95": 1.37}, "bonded_neighbours_Å": {"S95": "H98 1.37, W72 2.50, W71 2.50", "H98": "S95 1.37"}, "bader_charges_e": {"S95": -0.54, "H98": -0.05}, "work_function_eV": 2.92, "dipole_e_Å": 1.75, "other_bonds_since_the_reactants": "W67–S95 parted"}]}], "rates": {"about": "Rates are by transition-state theory, from each named method's energies on r²SCAN+rVV10's structures, with a value for each temperature. The spread is the range of the methods' logarithms. rev-vdW-DF2 and optB88-vdW are close kin, so their agreement shows little. Gases are ideal, with their translation, rigid rotation, symmetry number and spin. Calculated vibrations are r²SCAN+rVV10's harmonic ones, of the whole molecule and of the surface's light atoms that it engages. A small imaginary one counts as real, and any under 50 cm⁻¹ is raised to that. Estimated vibrations come from a rule of ours, which turns a gas's rigid motions into soft vibrations and is fitted to calculated ones, so their prefactors are only typical ones. On 919 calculated states, most of them outside that fit, it misses the free energy's thermal part by 12% on average (about 13-fold in a rate at 280 °C), and by far more with bulky ligands, so it's shifted to match a like calculated state where there is one. Every site is taken to cover 0.2 nm², to match the calculated one, to ignore its neighbours and to trap each molecule that strikes it while it's empty. Desorption follows from that by detailed balance. “At once” marks a constant over kT/h, about 10¹³ s⁻¹, where this theory fails and no spread is given. A reaction's rate is how fast an unreacted site is converted for good, if that were its only reaction. A product can fall back until its by-product leaves, or until a further step uses it up, which is assumed to take a second. Only the time that a site spends unreacted is counted, so a rate can exceed that step's. A layer's group that leaves as a molecule counts as lost only once it's in the gas. Tunnelling, other conformers and a weakly bound molecule's free gliding are left out, so the spread isn't the whole error. These are single steps on an ideal face, and not rates of growth.", "celsius": [150, 250, 350, 450], "reactions": [{"equation": "C₂H₅S* → C₂H₅* + S*", "note": "By r²SCAN+rVV10 at 150 °C its product mostly falls back, so its rate rests on the assumed further step, and would be higher if that is quicker, as when its parts move apart on the metal or one of them desorbs.", "vibrations": "calculated and estimated", "over_its_transition_state": {"log10_prefactor_per_second_at_250_C": 13.0, "arrhenius_activation_energy_eV_at_250_C": {"r²SCAN+rVV10": 0.45, "rev-vdW-DF2": 0.52, "optB88-vdW": 0.62}, "log10_rate_constant_per_second": {"r²SCAN+rVV10": [7.6, 8.7, 9.4, 9.9], "rev-vdW-DF2": [6.9, 8.0, 8.8, 9.4], "optB88-vdW": [5.7, 7.1, 8.0, 8.7], "spread": [1.9, 1.6, 1.4, 1.2]}}, "log10_reverse_rate_constant_per_second": {"r²SCAN+rVV10": [2.2, 4.4, 5.8, 6.9], "rev-vdW-DF2": [3.2, 5.1, 6.5, 7.5], "optB88-vdW": [2.7, 4.7, 6.1, 7.2], "spread": [1.0, 0.7, 0.7, 0.6]}, "log10_rate_of_first_reaching_its_product_per_site_per_second": {"r²SCAN+rVV10": [7.6, 8.7, 9.4, 9.9], "rev-vdW-DF2": [6.9, 8.0, 8.8, 9.4], "optB88-vdW": [5.7, 7.1, 8.0, 8.7], "spread": [1.9, 1.6, 1.4, 1.2]}, "log10_rate_per_site_per_second_if_it_were_the_only_reaction": {"r²SCAN+rVV10": [5.4, 4.3, 3.5, 3.0], "rev-vdW-DF2": [3.7, 2.9, 2.4, 2.0], "optB88-vdW": [3.0, 2.4, 1.9, 1.6], "spread": [2.4, 1.9, 1.6, 1.4]}}, {"equation": "C₂H₅S* → C₂H₄ + SH*", "note": "No path was found, so it has no rate."}]}, "notes_on_the_results": {"doubts": ["The layer is crowded, in that its weakest molecule gains 0.4 eV less than a lone one in r²SCAN+rVV10. Any one molecule's loss can relieve that, so a fast loss may only thin the layer.", "In C₂H₅S* → C₂H₅* + S* nothing was followed to the gas. Its products lie where the path ended, which may be far above their lowest places. So the molecule may decompose nearly as fast as it crosses that top."]}, "run_times": ["r²SCAN+rVV10 relaxation, with the learned potential PET-MAD choosing the steps, 2 runs (150 to 156 atoms): 141 to 777 s each on 16 vCPUs (AMD EPYC, Intel Xeon).", "r²SCAN+rVV10 single point, with a search for lower electronic states, 6 runs (150 to 156 atoms): 848 to 3,689 s each on 16 vCPUs (AMD EPYC, Intel Xeon).", "search for the step's paths with the learned potential PET-MAD and D3(BJ), 2 runs (156 atoms): 1,945 to 9,553 s each on 32 vCPUs (AMD EPYC, Intel Xeon).", "r²SCAN+rVV10 search for saddles and their ends in the DFT code, with the learned potential PET-MAD choosing the steps, 2 runs (156 atoms): 7,062 to 9,113 s each on 16 vCPUs (Intel Xeon).", "rev-vdW-DF2 single point, with a search for lower electronic states, 3 runs (150 to 156 atoms): 482 to 518 s each on 16 vCPUs (AMD EPYC).", "optB88-vdW single point, with a search for lower electronic states, 3 runs (150 to 156 atoms): 504 to 841 s each on 16 vCPUs (AMD EPYC, Intel Xeon).", "RPBE single point, with a search for lower electronic states, 3 runs (150 to 156 atoms): 416 to 555 s each on 16 vCPUs (AMD EPYC).", "rev-vdW-DF2 single points on 2 structures in the DFT code, with a search for lower electronic states (156 atoms): 1,198 s on 16 vCPUs (AMD EPYC).", "optB88-vdW single points on 2 structures in the DFT code, with a search for lower electronic states (156 atoms): 2,743 s on 16 vCPUs (Intel Xeon).", "RPBE single points on 2 structures in the DFT code, with a search for lower electronic states (156 atoms): 1,033 s on 16 vCPUs (AMD EPYC).", "search for the lowest product with the learned potential PET-MAD and D3(BJ) (156 atoms): 750 s on 32 vCPUs (AMD EPYC).", "r²SCAN+rVV10 relaxation of a molecule in the DFT code, with the learned potential PET-MAD choosing the steps (6 atoms): 33 s on 8 vCPUs (AMD EPYC).", "r²SCAN+rVV10 single point of a molecule in the DFT code, with a search for lower electronic states (6 atoms): 52 s on 8 vCPUs (AMD EPYC).", "r²SCAN+rVV10 search near a path's top in the DFT code, with the learned potential PET-MAD choosing the steps (156 atoms): 868 s on 16 vCPUs (Intel Xeon).", "rev-vdW-DF2 single point of a molecule in the DFT code, with a search for lower electronic states (6 atoms): 30 s on 8 vCPUs (Intel Xeon).", "optB88-vdW single point of a molecule in the DFT code, with a search for lower electronic states (6 atoms): 28 s on 8 vCPUs (Intel Xeon).", "RPBE single point of a molecule in the DFT code, with a search for lower electronic states (6 atoms): 16 s on 8 vCPUs (Intel Xeon).", "r²SCAN+rVV10 force constants by finite differences in the DFT code, 2 runs (156 atoms): 1,101 to 1,341 s each on 16 vCPUs (AMD EPYC)."]}